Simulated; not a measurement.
{"formula": "Na2SrNpF8", "space_group": "I-4m2", "property": "electric field gradients and quadrupole couplings", "method": {"name": "r²SCAN+U (U = 1 eV on Np)", "program": "dft", "known_error": "In our tests on 74 crystals, none a known magnet or with a U, 83 quadrupole couplings lay typically 10% from the measured ones, but small ones can be far off, and in four salts with nearly degenerate d orbitals Fe's Mössbauer splittings were mostly 1.6 to 3 times too large."}, "notes": ["The gradients are for atoms at rest. Vzz is the tensor's principal value of largest size. A coupling is the size of eQVzz/h, for the isotope's tabulated quadrupole moment Q (Stone, IAEA, INDC(NDS)-0833, 2021). A site's number counts its element's sites in the structure's order.", "Spin–orbit coupling is left out, which can move the gradients at and beside Np. In our tests it moved some heavy elements' by next to nothing, and Bi's in Bi₂Se₃ by over half.", "The gradients are those of the magnetic state, whose order, uneven filling of the orbitals or slight distortion can give a site a gradient or an asymmetry that the structure's symmetry forbids. Where it makes a site's atoms differ, the largest is given. An NQR line leaves out the hyperfine field of that order, which would split it.", "The remaining notes are on the crystal's structure and ground state.", "The ground state's moments on neptunium are the spins alone, without the orbital moments that spin–orbit coupling brings. The real moments on neptunium, and their order, may be quite different, or they may vanish.", "With spin–orbit coupling a gap in r²SCAN+U is usually too narrow, so it needn't be nearer the real one than the gap without.", "r²SCAN+U can choose the wrong magnetic order, or give one to a crystal that really has none."], "caution": "The crystal's structure or ground state is in some doubt; see the notes after the results.", "structure": {"cell": {"a": 5.547, "c": 11.181}, "sites": [["Na", "2a", 0, 0, 0], ["Na", "2c", 0, 0.5, 0.25], ["Sr", "2b", 0, 0, 0.5], ["Np", "2d", 0, 0.5, 0.75], ["F", "16j", 0.2355, 0.2618, 0.868]], "relaxed_in": "r²SCAN+U (U = 1 eV on Np)", "starting_structure": "a calculated one from the Alexandria database"}, "values": {"sites": {"Na1": {"Vzz_1e21_V_per_m2": -0.29, "asymmetry": 0.0, "Vzz_axis": "along c", "isotope": "23Na", "quadrupole_coupling_size_MHz": 0.724, "highest_NQR_line_MHz": 0.362}, "Na2": {"Vzz_1e21_V_per_m2": 0.28, "asymmetry": 0.0, "Vzz_axis": "along c", "isotope": "23Na", "quadrupole_coupling_size_MHz": 0.694, "highest_NQR_line_MHz": 0.347}, "Sr": {"Vzz_1e21_V_per_m2": -1.72, "asymmetry": 0.0, "isotope": "87Sr", "quadrupole_coupling_size_MHz": 12.7, "highest_NQR_line_MHz": 2.11}, "Np": {"Vzz_1e21_V_per_m2": null}, "F": {"Vzz_1e21_V_per_m2": 3.91, "asymmetry": 0.09}}}, "ground_state": {"method": "r²SCAN+U", "program": "dft", "energy_above_hull_meV_per_atom": 0, "magnetic_order": "ferromagnetic", "kind_of_order_is_decided_in_this_method": false}, "notes_on_the_results": {"notes": ["In 10²¹ V/m², Vzz comes out as −0.25 (asymmetry 0.00) at Np. That isn't given as a value, since the f shell may be partly filled, and this calculation can't be relied on for which of its orbitals are filled.", "The remaining notes are on the crystal's structure and ground state.", "The magnetic order is undecided, since the lowest states are too close to rank with confidence.", "The electrons with a U may settle in several states, and this is the lowest that a search found in this cell."]}, "run_times": {"this_property": ["r²SCAN+U single point with electric field gradients (12 atoms, 256 k-points, spin-polarised): 57 s on 4 vCPUs (Intel Xeon)."]}}